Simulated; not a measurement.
{"material": "amorphous SiO₂/largely crystalline HfO₂ with an oxide layer of 50% Sm and 50% Sr", "family": "dipole layers between amorphous silica and largely crystalline hafnia", "design": {"dopant": "Sm", "codopant": "Sr", "share": 50}, "added_cations_1e14_per_cm2": {"Sm": 3.63, "Sr": 3.63}, "method": "Learned potentials made this structure. NEP89 quenched the two films, and PET-MAD relaxed them, and then, with every mass set to 25 u, melted the middle of the stack at 5000 K, held it at 3200 K for 4.5 ps, cooled it to 1400 K in 9 ps and then to 100 K, and relaxed it. r²SCAN in our DFT code at 500 eV (PAW, Γ point, dipole correction) then relaxed it for up to 12 steps, towards 0.12 eV/Å. Atoms tagged 0 stayed where the potentials put them, and those tagged 2 moved as one body. The undoped stacks' and crystalline oxides' values were calculated beforehand in our DFT code, with the same PAW files. A threshold shift is the vacuum step of a blank, which is the same stack with a layer of HfO₂, less this stack's. The learned potential is poor for open 4f shells, so it melted Y in place of Sm, and only the DFT relaxation tells the two apart. There Sm is trivalent, with its 4f electrons held in the core, so their levels are left out of the gap.", "check_against_measurements": "This method missed its check: for six elements, differences between mean shifts were 0.32 V off, where 0.25 was allowed and predicting no change gives 0.44. That supports a large change's direction, and not its size. The other quantities are unchecked. No measured shift was compared for Sm. Measured with Sr alone, in other stacks: the most negative of five caps of unknown dose (Kirsch et al., Applied Physics Letters, 2008), whose shifts were 0.25 to 0.6 V in size (Sivasubramani et al., VLSI Symposium 2007).", "limits": "There is no silicon channel, gate metal or fixed charge, and the layer was put at the interface by hand. The potentials have no explicit long-range electrostatics. PET-MAD's energies favour large dipoles more than r²SCAN's do, so it probably exaggerates differences between layers. The slab's free faces can set its gap. The melt's height is fixed by an assumed volume for each oxide, which the added thickness mostly repeats.", "note": "This is one small glass. Its step scatters from glass to glass by 0.6 to 1.2 V, depending on the layer, so only the mean of many is a prediction. A state's shares are as our DFT code divides it among the atoms, and another division would give other shares.", "caution": "Some of these results are doubtful; see the notes after them.", "zero_of_the_shifts": "The blank only adds HfO₂ to HfO₂, which should shift nothing, yet its vacuum step lies 0.26 ± 0.05 V from that of the stack with no layer, for an unknown cause. So the zero of these shifts is unsure by about that much, and those from the blank were mostly more negative than the measured ones.", "threshold_shift_of_all_cells_V": {"mean": -0.923, "standard_error": 0.067, "cells": 128, "mean_from_the_stack_with_no_layer": -0.659}, "r2SCAN": {"vacuum_step_hafnia_less_silica_eV": -1.688, "slab_gap_eV": 4.152, "highest_filled_state_shares": {"O": 0.94, "Si": 0.05, "Hf": 0.0, "Sr": 0.0, "Sm": 0.01}, "lowest_empty_state_shares": {"O": 0.39, "Si": 0.0, "Hf": 0.6, "Sr": 0.0, "Sm": 0.0}, "threshold_shift_V": 0.661, "largest_force_left_eV_per_angstrom": 0.125, "dopants": {"Sm": {"effective_coordination_number": 4.84, "oxygen_bond_angstrom": 2.286, "share_of_its_oxygens_on_Si": 0.37, "share_of_its_oxygens_on_Hf": 0.68}, "Sr": {"effective_coordination_number": 5.15, "oxygen_bond_angstrom": 2.498, "share_of_its_oxygens_on_Si": 0.79, "share_of_its_oxygens_on_Hf": 0.21}}, "Si_O_Si_bridges": 43, "oxygens_on_one_Si": 11, "O_O_bonds": 0}, "structure_from_the_learned_potentials": {"cell_angstrom": [10.5, 10.5, 29.0], "elements": "O Si O Si O O O O O O Si O Si O O O O Si O Si O O O Si O O Si O O O O Si Si Si O O Si O Si O O O O O O O Si Si Si O Si O Si Si O Si O O O O Si O Si Si O O O O O O Si O O Hf O O O O O O O Hf O O Hf O O Hf Hf Hf Hf O O O O O Hf O O O O O Hf O Hf Hf Hf O Hf O Hf Hf O O O Hf O Hf Hf O O O O Hf O O O O O O Hf O O Hf O O Hf O O Hf Hf O O O Sr O Sm O Sm O Sr O Sm O O O Sr Sm Sr O O O", "tags": "100011000101101101011011100110011111000111001110001001111000010000000100112112122211122211122211212112212121122112112112212212222112221121122211111111111111111111", "positions_angstrom": [[0.906, 3.089, 10.305], [8.499, 0.38, 6.341], [6.005, 5.307, 7.933], [9.253, 5.872, 6.876], [6.721, 7.482, 11.668], [6.772, 3.978, 9.983], [2.183, 1.842, 8.122], [8.112, 10.235, 7.784], [0.698, 2.908, 6.201], [6.215, 9.08, 9.405], [9.8, 2.844, 7.048], [8.798, 6.168, 10.771], [1.122, 1.701, 9.388], [5.594, 0.103, 7.315], [1.173, 1.537, 12.541], [7.331, 5.089, 12.755], [1.512, 9.627, 7.79], [7.034, 8.836, 10.796], [10.091, 1.973, 8.385], [9.341, 7.322, 9.728], [4.284, 3.72, 9.694], [7.318, 10.379, 5.329], [5.075, 1.868, 11.433], [3.748, 2.496, 10.695], [8.562, 8.658, 10.232], [7.854, 5.862, 6.044], [1.434, 7.113, 6.027], [1.446, 9.348, 11.84], [0.288, 0.544, 10.277], [1.994, 0.681, 5.761], [9.397, 4.352, 7.415], [1.689, 8.061, 10.919], [0.522, 0.197, 11.853], [1.348, 3.058, 11.915], [0.396, 7.537, 10.095], [1.155, 6.379, 14.492], [5.011, 2.874, 6.126], [5.503, 6.865, 5.826], [4.252, 7.87, 5.834], [6.747, 1.116, 9.535], [1.385, 10.104, 15.787], [9.782, 10.278, 12.82], [9.069, 6.907, 8.139], [4.816, 9.271, 5.118], [2.804, 8.308, 9.76], [2.984, 3.402, 11.901], [7.966, 6.456, 12.227], [2.5, 8.381, 8.182], [2.096, 2.129, 6.517], [8.59, 2.023, 6.318], [2.715, 9.122, 15.692], [5.71, 4.23, 5.545], [5.738, 3.947, 8.809], [2.412, 6.919, 13.588], [8.864, 7.071, 13.385], [6.547, 1.24, 11.139], [2.706, 1.371, 10.29], [1.685, 7.072, 7.646], [0.053, 6.23, 5.908], [9.991, 10.393, 6.035], [1.025, 9.971, 6.26], [7.692, 2.06, 11.897], [6.66, 10.376, 8.496], [6.28, 5.552, 6.332], [3.852, 8.416, 7.3], [5.303, 1.534, 5.244], [3.381, 3.003, 6.092], [5.571, 2.79, 7.671], [1.128, 8.597, 5.432], [6.754, 10.17, 11.708], [5.718, 0.02, 5.691], [2.946, 6.941, 5.341], [10.036, 2.812, 18.088], [8.268, 9.21, 18.292], [6.452, 9.226, 22.062], [6.548, 5.489, 18.433], [8.235, 7.91, 19.911], [6.449, 3.98, 22.064], [4.796, 5.131, 16.535], [8.202, 3.654, 23.875], [8.201, 8.905, 23.875], [4.699, 5.094, 22.357], [6.636, 7.988, 17.918], [1.132, 2.557, 20.016], [9.936, 1.425, 19.702], [9.95, 9.228, 22.059], [1.208, 1.211, 23.822], [8.2, 10.343, 22.349], [1.251, 4.062, 18.645], [2.824, 1.298, 19.716], [8.319, 4.173, 18.469], [9.953, 1.253, 21.868], [4.702, 1.211, 23.822], [2.948, 3.981, 22.064], [6.803, 0.27, 17.934], [2.356, 0.455, 17.994], [4.702, 10.342, 22.35], [4.71, 0.57, 20.125], [1.199, 3.652, 23.882], [2.611, 8.435, 14.202], [10.092, 5.325, 18.33], [6.451, 6.504, 21.873], [2.95, 7.758, 23.454], [8.34, 5.351, 20.196], [2.95, 2.505, 23.449], [4.751, 4.332, 18.401], [9.951, 2.507, 23.45], [9.938, 8.086, 17.984], [1.138, 9.348, 18.221], [1.196, 8.905, 23.876], [1.2, 5.092, 22.357], [9.993, 6.75, 19.725], [9.99, 0.158, 18.003], [2.953, 1.258, 21.862], [8.229, 0.025, 20.094], [3.012, 6.787, 19.857], [4.696, 3.652, 23.878], [6.395, 6.968, 19.781], [6.179, 10.108, 16.153], [9.954, 3.977, 22.063], [8.194, 1.215, 23.819], [1.217, 5.391, 20.283], [1.207, 6.464, 23.826], [1.199, 10.344, 22.349], [1.349, 7.906, 19.661], [2.955, 6.508, 21.87], [2.949, 9.232, 22.067], [9.95, 6.503, 21.872], [8.202, 6.463, 23.828], [2.318, 8.046, 16.899], [6.571, 1.33, 19.665], [6.449, 1.254, 21.863], [4.702, 8.901, 23.875], [6.452, 7.755, 23.454], [2.825, 5.545, 18.273], [8.255, 2.577, 19.865], [9.951, 7.76, 23.451], [4.681, 5.32, 20.21], [7.893, 9.069, 15.989], [6.449, 2.506, 23.447], [8.202, 5.093, 22.355], [4.701, 6.461, 23.832], [1.122, 10.485, 20.173], [3.266, 3.023, 18.773], [10.129, 8.56, 14.635], [1.548, 3.802, 16.571], [0.602, 1.708, 16.377], [4.25, 9.596, 15.882], [6.653, 6.307, 16.41], [3.675, 5.997, 13.989], [9.684, 4.708, 14.523], [8.104, 4.815, 16.514], [8.332, 1.146, 13.74], [2.257, 6.944, 11.963], [6.531, 0.9, 14.85], [6.162, 2.931, 18.514], [8.991, 3.667, 10.553], [2.679, 5.63, 16.061], [5.05, 5.021, 12.02], [4.622, 7.899, 19.789], [9.648, 2.202, 14.996], [0.31, 4.035, 12.586]]}, "structure_after_r2SCAN": {"cell_angstrom": [10.5, 10.5, 29.0], "elements": "O Si O Si O O O O O O Si O Si O O O O Si O Si O O O Si O O Si O O O O Si Si Si O O Si O Si O O O O O O O Si Si Si O Si O Si Si O Si O O O O Si O Si Si O O O O O O Si O O Hf O O O O O O O Hf O O Hf O O Hf Hf Hf Hf O O O O O Hf O O O O O Hf O Hf Hf Hf O Hf O Hf Hf O O O Hf O Hf Hf O O O O Hf O O O O O O Hf O O Hf O O Hf O O Hf Hf O O O Sr O Sm O Sm O Sr O Sm O O O Sr Sm Sr O O O", "tags": "100011000101101101011011100110011111000111001110001001111000010000000100112112122211122211122211212112212121122112112112212212222112221121122211111111111111111111", "positions_angstrom": [[0.917, 3.048, 10.245], [8.499, 0.38, 6.341], [6.005, 5.307, 7.933], [9.253, 5.872, 6.876], [6.882, 7.548, 11.758], [6.796, 3.993, 9.974], [2.183, 1.842, 8.122], [8.112, 10.235, 7.784], [0.698, 2.908, 6.201], [6.24, 9.077, 9.423], [9.8, 2.844, 7.048], [8.972, 6.288, 10.899], [1.105, 1.668, 9.334], [5.594, 0.103, 7.315], [1.155, 1.528, 12.462], [7.531, 5.102, 12.784], [1.512, 9.627, 7.79], [7.088, 8.861, 10.807], [10.091, 1.973, 8.385], [9.382, 7.38, 9.714], [4.312, 3.66, 9.688], [7.318, 10.379, 5.329], [5.121, 1.861, 11.437], [3.772, 2.42, 10.655], [8.598, 8.71, 10.191], [7.854, 5.862, 6.044], [1.434, 7.113, 6.027], [1.481, 9.328, 11.87], [0.333, 0.462, 10.185], [1.994, 0.681, 5.761], [9.397, 4.352, 7.415], [1.736, 8.12, 10.831], [0.542, 0.177, 11.761], [1.387, 3.04, 11.829], [0.444, 7.662, 9.982], [1.574, 6.585, 14.292], [5.011, 2.874, 6.126], [5.503, 6.865, 5.826], [4.252, 7.87, 5.834], [6.763, 1.116, 9.538], [2.002, 10.091, 15.445], [9.793, 10.262, 12.682], [9.069, 6.907, 8.139], [4.816, 9.271, 5.118], [2.868, 8.433, 9.73], [3.013, 3.312, 11.868], [8.085, 6.524, 12.335], [2.5, 8.381, 8.182], [2.096, 2.129, 6.517], [8.59, 2.023, 6.318], [3.341, 9.14, 15.309], [5.71, 4.23, 5.545], [5.738, 3.947, 8.809], [2.791, 6.934, 13.259], [8.808, 7.097, 13.676], [6.613, 1.233, 11.152], [2.736, 1.295, 10.263], [1.685, 7.072, 7.646], [0.053, 6.23, 5.908], [9.991, 10.393, 6.035], [1.025, 9.971, 6.26], [7.729, 2.102, 11.895], [6.66, 10.376, 8.496], [6.28, 5.552, 6.332], [3.852, 8.416, 7.3], [5.303, 1.534, 5.244], [3.381, 3.003, 6.092], [5.571, 2.79, 7.671], [1.128, 8.597, 5.432], [6.79, 10.183, 11.716], [5.718, 0.02, 5.691], [2.946, 6.941, 5.341], [10.748, 3.029, 17.797], [8.987, 9.5, 17.887], [7.183, 9.484, 21.678], [7.244, 5.739, 17.993], [8.933, 8.163, 19.462], [7.181, 4.237, 21.68], [5.477, 5.226, 16.112], [8.934, 3.911, 23.491], [8.933, 9.162, 23.492], [5.431, 5.351, 21.973], [7.454, 8.219, 17.3], [1.895, 2.756, 19.663], [10.67, 1.644, 19.354], [10.682, 9.485, 21.675], [1.94, 1.468, 23.438], [8.932, 10.6, 21.965], [1.946, 4.257, 18.317], [3.566, 1.485, 19.319], [8.966, 4.344, 18.161], [10.685, 1.51, 21.484], [5.434, 1.468, 23.438], [3.679, 4.238, 21.68], [7.385, 0.417, 17.744], [3.122, 0.591, 17.605], [5.434, 10.599, 21.966], [5.43, 0.779, 19.797], [1.93, 3.909, 23.498], [3.284, 8.391, 13.853], [10.777, 5.547, 17.928], [7.182, 6.761, 21.489], [3.682, 8.015, 23.07], [9.019, 5.619, 19.816], [3.682, 2.762, 23.065], [5.477, 4.549, 18.01], [10.683, 2.764, 23.066], [10.635, 8.308, 17.542], [1.849, 9.524, 17.838], [1.928, 9.162, 23.492], [1.932, 5.349, 21.973], [10.695, 6.972, 19.31], [10.718, 0.373, 17.657], [3.685, 1.515, 21.478], [8.978, 0.269, 19.737], [3.756, 7.015, 19.47], [5.428, 3.909, 23.494], [7.133, 7.187, 19.332], [6.674, 10.291, 15.993], [10.685, 4.234, 21.679], [8.925, 1.472, 23.436], [1.904, 5.615, 19.9], [1.938, 6.721, 23.442], [1.931, 10.601, 21.965], [2.056, 8.097, 19.271], [3.687, 6.765, 21.486], [3.681, 9.489, 21.683], [10.682, 6.76, 21.488], [8.934, 6.72, 23.444], [3.024, 8.14, 16.602], [7.295, 1.573, 19.362], [7.18, 1.511, 21.48], [5.434, 9.158, 23.492], [7.183, 8.012, 23.07], [3.575, 5.696, 17.975], [8.99, 2.804, 19.572], [10.683, 8.017, 23.068], [5.424, 5.564, 19.832], [8.604, 9.846, 15.544], [7.18, 2.763, 23.063], [8.934, 5.35, 21.971], [5.432, 6.718, 23.448], [1.856, 10.701, 19.791], [4.013, 3.188, 18.362], [10.517, 8.68, 14.395], [2.17, 4.012, 16.229], [1.368, 1.823, 16.027], [4.86, 9.616, 15.478], [7.378, 6.372, 15.736], [3.997, 5.902, 13.52], [10.448, 4.773, 14.614], [8.702, 4.761, 16.199], [8.627, 1.313, 13.86], [2.315, 6.918, 11.725], [6.713, 1.332, 14.951], [6.925, 3.187, 18.228], [9.029, 3.755, 10.59], [3.324, 5.857, 15.748], [5.397, 4.473, 12.096], [5.364, 8.119, 19.278], [10.212, 2.358, 14.884], [0.388, 4.079, 12.46]]}, "notes_on_the_results": {"known_limit": "Where our DFT code holds a lanthanide's 4f shell in the core, it uses pslibrary's PAW files with an added f projector. That projector was set by agreement with VASP, so a repeat in VASP isn't wholly independent. "}, "run_times": ["melt and quench of 2 cells with the learned potential PET-MAD, 64 runs (162 atoms): 2,085 to 5,682 s each on 4 vCPUs (AMD EPYC, Intel Xeon).", "r²SCAN relaxation in our DFT code, 128 runs (162 atoms): 158 to 825 s each on 16 vCPUs (AMD EPYC, Intel Xeon).", "HSE06 single point in our DFT code, 4 runs (162 atoms): 717 to 1,024 s each on 16 vCPUs (Intel Xeon)."]}